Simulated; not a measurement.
{"formula": "Ni5SnAs2", "space_group": "Immm", "property": "relaxed structure and formation energy", "method": {"name": "r²SCAN", "program": "dft", "known_error": "On compounds other than oxides and halides in our tests, it missed measured formation enthalpies by 0.06 eV per atom and volumes by 1.6% on average. Its competing phases and elements may have used any of our builds. Put on one zero, their energies agreed within 0.13 meV per atom in nine of ten, but about one magnetic run in fifty ended in another state."}, "notes": ["A learned potential took the relaxation's first steps, and DFT finished it. No distortion of lower symmetry was looked for, except any that an order of spins or orbitals brings, so the crystal may be unstable against one.", "The values with spin–orbit coupling rest on a further run, with no atom moved. All the others leave it out.", "The hull is built from a list of measured and predicted phases of these elements, in the same method. Most of those were relaxed by a learned potential and then loosely by DFT, which in a few left the potential's cell as it was.", "In our tests the cohesive energies of 22 transition metals missed by 0.4 eV per atom on average, and a compound carries its elements' errors in proportion.", "The states at the Fermi level are averaged over about 0.1 eV.", "A label such as Ni1 counts that element's sites, in the structure's order.", "Our list of phases has no other structure of this formula, so none was compared.", "r²SCAN puts grey tin, the reference for Sn, about 0.1 eV per atom too far below white tin, the metal (against the real difference in Mehl et al., arXiv:2010.07168). So a metal's formation energy can be about 0.1 eV too high for each Sn atom, as our fit to measured intermetallics also finds, with a wide scatter. That changes its energy above the hull only where elemental Sn is a competing phase."], "structure": {"cell": {"a": 3.695, "b": 5.195, "c": 11.176}, "sites": [["Ni", "2a", 0, 0, 0], ["Ni", "8l", 0, 0.2585, 0.378], ["Sn", "2d", 0.5, 0, 0.5], ["As", "4i", 0, 0, 0.2087]], "relaxed_in": "r²SCAN", "before_relaxation": {"source": "a calculated one from the Alexandria database", "space_group": "Immm", "cell": {"a": 3.736, "b": 5.244, "c": 11.306}, "sites": [["Ni", "2a", 0, 0, 0], ["Ni", "8l", 0, 0.2593, 0.3789], ["Sn", "2d", 0.5, 0, 0.5], ["As", "4i", 0, 0, 0.2094]]}}, "values": {"formation_energy_eV_per_atom": -0.221, "energy_above_hull_meV_per_atom": 34, "cohesive_energy_eV_per_atom": 4.25, "band_gap_eV": 0.0, "states_at_fermi_level_per_eV_per_atom": 0.64, "unenhanced_sommerfeld_coefficient_mJ_per_K2_per_mol_of_atoms": 1.51, "density_g_per_cm3": 8.7, "volume_Å3_per_atom": 13.41, "magnetic_order": "none", "formation_energy_with_spin_orbit_eV_per_atom": -0.22, "band_gap_with_spin_orbit_eV": 0.0, "states_at_fermi_level_with_spin_orbit_per_eV_per_atom": 0.64, "dimensions_of_bonding": 3, "is_polar": false, "nearest_neighbours_Å": {"Ni–As": 2.32, "Ni–Sn": 2.6}, "neighbours": {"Ni1": "2 As at 2.33 Å (180° apart), 2 Sn at 2.60 Å and 8 Ni at 2.62 Å", "Ni2": "3 As (1 at 2.32 and 2 at 2.43 Å), 5 Ni at 2.51 to 2.73 Å and 2 Sn at 2.66 Å", "Sn": "10 Ni (2 at 2.60 and 8 at 2.66 Å)", "As": "7 Ni (2 at 2.32, 1 at 2.33 and 4 at 2.43 Å)"}, "shortest_distances_of_other_pairs_Å": {"Sn–Sn": 3.7}, "lowest_mixture_of_other_formulas": [{"formula": "Ni11As8", "space_group": "P4_12_12", "share_of_atoms": 0.489, "formation_energy_eV_per_atom": -0.309, "structure_is_from": "the Materials Project"}, {"formula": "Ni5SnAs", "space_group": "P4/mmm", "share_of_atoms": 0.309, "formation_energy_eV_per_atom": -0.193, "structure_is_from": "OQMD"}, {"formula": "Ni3Sn2", "space_group": "Pnma", "share_of_atoms": 0.202, "formation_energy_eV_per_atom": -0.215, "structure_is_from": "the Materials Project"}], "energy_above_that_mixture_meV_per_atom": 34}, "notes_on_the_results": {"notes": ["Through its 2 As, Ni1 shares corners with 12 Ni (Ni–As–Ni 67 to 145°). Through its 3 As, Ni2 shares edges with 3 Ni, and corners with 12 Ni (Ni–As–Ni 67 to 145°). That count leaves out Sn.", "The formation energy is relative to ferromagnetic fcc Ni, grey Sn and black As (not its usual form).", "The relaxed crystal is itself among the listed phases, one from Alexandria.", "No lower state came from starting with parallel or opposed spins."]}, "run_times": {"relaxation_and_ground_state": ["The learned potential PET-OMat, first guess at the structure, which DFT may not use (8 atoms): 14 s on 4 vCPUs (AMD EPYC).", "r²SCAN single point, 10 runs (8 atoms): from 11 s (72 k-points, spin-polarised) to 23 s (320 k-points, spin-polarised, light settings) on 4 vCPUs (AMD EPYC), summing to 3.0 min.", "r²SCAN single point (16 atoms, 160 k-points, spin-polarised, light settings): 11 s on 16 vCPUs (AMD EPYC).", "r²SCAN relaxation, 2 runs (8 atoms): 10 s (360 k-points, 7 steps) and 14 s (960 k-points, 5 steps) on 16 vCPUs (AMD EPYC).", "r²SCAN single point with band energies (8 atoms, 432 k-points, bands at 327 k-points): 11 s on 16 vCPUs (AMD EPYC).", "r²SCAN single point with density of states (8 atoms, 243 k-points, 1,944-point k-mesh for the density of states): 11 s on 16 vCPUs (AMD EPYC).", "r²SCAN+SOC single point with density of states (8 atoms, 243 k-points, 1,944-point k-mesh for the density of states): 28 s on 16 vCPUs (AMD EPYC).", "Together these used 36 vCPU-minutes."]}}